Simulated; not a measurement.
{"series": "Knocking atoms off a rearranged form of bare monoclinic HfO₂(001), then modified (O replaced by 2 Cl: 1 in the cell, or 0.9 per nm²), along the normal", "what_changes": "the kicked atoms", "about": "These values are gathered from the members' own records, and the series may have further members that aren't given here. A pair of members is compared in the methods that have both. The methods disagree on it if two put it in opposite orders, each by more than any stated margin, and it's otherwise too close to tell if one is within that margin. Signs are counted likewise. A percentage is null where the mean size is within the margin. Agreement between methods doesn't show that they're right.", "quantities": [{"quantity": "the least kick that takes it off, in eV", "methods_and_checks": ["Molecular dynamics in r²SCAN in VASP, on few k-points, with each threshold found to within 3%. Where surfaces are compared, each has one site, chosen for its few bonds to the host, and beside a foreign atom if any is. It needn't be the easiest site. A group's atoms all get the same velocity, and the threshold for a recoil of just one of them could be quite different. A sample was searched again in other functionals. Three thresholds in r²SCAN were checked against electron-beam damage. A threshold's largest part is the energy to free an atom, which was checked by 24 elements' cohesive energies, without zero-point or spin–orbit terms. In r²SCAN those are a mean of 0.36 eV (6%) off, and the differences between elements 0.51 eV (25%), of which 94% have the right sign. The three thresholds meet the marks that were set beforehand, and those differences miss theirs, of 20%. Neither check has a surface of this sort, so it's unchecked."], "members": [{"member": "Cl from atom 96, with 1 bond to Hf", "note": "Its own record lists doubts.", "r²SCAN": 6.52}, {"member": "HfCl from atom 86, with 4 bonds to O", "note": "HfClO₂ leaves. After a weaker kick it comes back while moving fast sideways, and might then bounce off. Its own record lists doubts.", "r²SCAN": 20.1}]}, {"quantity": "the frozen removal energy, in eV", "methods_and_checks": ["In VASP, on few k-points. The energy to take the kicked atoms far away with every atom frozen, theirs and the slab's, as single points on the r²SCAN structure. The slab and the free atoms are each neutral, and each the lowest that a few starting spins led to. The other methods start from r²SCAN's electronic states, and only rVV10 has long-range dispersion. Nothing relaxes, so it's more than a desorption energy. It can't be measured."], "members": [{"member": "Cl from atom 96, with 1 bond to Hf", "note": "Its own record lists doubts.", "r²SCAN": 5.63, "r²SCAN+rVV10": 5.75, "PBEsol": 5.72, "RPBE": 5.17, "HSE06": 5.53}, {"member": "HfCl from atom 86, with 4 bonds to O", "note": "Its own record lists doubts.", "r²SCAN": 18.76, "r²SCAN+rVV10": 19.19, "PBEsol": 18.76, "RPBE": 16.63, "HSE06": 18.58}], "agreement": {"margin": 0.1, "all methods": {"on_each_member's_sign": {"agree": 2, "disagree": 0}, "on_each_pair's_order": {"agree": 1, "disagree": 0}}, "r²SCAN+rVV10 against r²SCAN": {"on_each_member's_sign": {"agree": 2, "disagree": 0}, "on_each_pair's_order": {"agree": 1, "disagree": 0}, "mean_difference": 0.275, "mean_absolute_difference_as_percent_of_the_mean_size": 2.3, "mean_absolute_difference_in_changes_between_members_as_percent_of_their_mean_size": 2.4}, "PBEsol against r²SCAN": {"on_each_member's_sign": {"agree": 2, "disagree": 0}, "on_each_pair's_order": {"agree": 1, "disagree": 0}, "mean_difference": 0.045, "mean_absolute_difference_as_percent_of_the_mean_size": 0.4, "mean_absolute_difference_in_changes_between_members_as_percent_of_their_mean_size": 0.7}, "RPBE against r²SCAN": {"on_each_member's_sign": {"agree": 2, "disagree": 0}, "on_each_pair's_order": {"agree": 1, "disagree": 0}, "mean_difference": -1.3, "mean_absolute_difference_as_percent_of_the_mean_size": 10.6, "mean_absolute_difference_in_changes_between_members_as_percent_of_their_mean_size": 12.7}, "HSE06 against r²SCAN": {"on_each_member's_sign": {"agree": 2, "disagree": 0}, "on_each_pair's_order": {"agree": 1, "disagree": 0}, "mean_difference": -0.14, "mean_absolute_difference_as_percent_of_the_mean_size": 1.1, "mean_absolute_difference_in_changes_between_members_as_percent_of_their_mean_size": 0.6}}}]}